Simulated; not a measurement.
{"formula": "Hf9V4S", "space_group": "P6_3/mmc", "property": "magnetic ground state among collinear orders", "method": {"name": "r²SCAN", "program": "dft", "known_error": "On metals of V to Ni other than oxides and halides in our tests, it told rightly whether a magnet has a net moment or is an antiferromagnet in 82 of 96, made strong magnets' net moments 14% too large on average, and gave moments to 13 of 22 that have no magnetic order. Its competing phases and elements may have used any of our builds. Put on one zero, their energies agreed within 0.13 meV per atom in nine of ten, but about one magnetic run in fifty ended in another state."}, "notes": ["The moments are spins alone, and a site's is that within a sphere whose radius is about 0.4 of its atom's shortest bond.", "A label such as Hf1 counts that element's sites, in the structure's order.", "The values with spin–orbit coupling rest on a further run, with no atom moved and the spins started along c. All the others leave it out.", "Moments that are too large can reverse the polarisation's sign, as they do in iron.", "In our tests r²SCAN made most magnetic metals' net moments too large, a few by over half. A weak moment can be several times too large, and even a large one may not be real."], "caution": "Some of these results are doubtful; see the notes after them.", "values": {"magnetic_order": "ferrimagnetic", "kind_of_order_is_decided_in_this_method": false, "net_moment_μB_per_formula_unit": 0.18, "magnetisation_T": 0.008, "site_moments_μB": {"Hf1": [0.02, -0.04], "V1": -0.06, "V2": [0.42, -0.63]}, "spin_polarisation_at_fermi_level_percent": -3, "with_spin_orbit": {"sizes_of_spin_moments_μB": {"V": {"from": 0.03, "to": 0.47}}, "net_spin_moment_μB_per_formula_unit": 0.06}, "without_it_on_the_same_k_points": {"sizes_of_spin_moments_μB": {"V": {"from": 0.03, "to": 0.54}}, "net_spin_moment_μB_per_formula_unit": 0.06}, "list_of_orders": [{"order": "spins opposed in 2/3 of the V2–V2 pairs at 2.74 Å, 2/3 at 4.49 Å and none at 5.80 Å", "energy_meV_per_magnetic_atom": -2.8}, {"order": "the ground state's order (spins opposed in 2/3 of the V2–V2 pairs at 2.74 Å, 2/3 at 4.49 Å and 2/3 at 5.80 Å)", "energy_meV_per_magnetic_atom": -0.7}, {"order": "no moments", "energy_meV_per_magnetic_atom": 0}]}, "structure": {"cell": {"a": 8.543, "c": 8.408}, "sites": [["Hf", "6h", 0.5431, 0.0862, 0.25], ["Hf", "12k", 0.1958, 0.3916, 0.0498], ["V", "2a", 0, 0, 0], ["V", "6h", 0.8929, 0.7858, 0.25], ["S", "2c", "1/3", "2/3", 0.25]], "relaxed_in": "r²SCAN", "starting_structure": "a calculated one from the Materials Project"}, "ground_state": {"method": "r²SCAN", "program": "dft", "energy_above_hull_meV_per_atom": 24}, "notes_on_the_results": {"notes": ["By their coarse meshes of k-points, the list's energies can be several meV off.", "The polarisation is averaged over about 0.1 eV, and is negative since it favours the minority spin.", "The magnetic order is undecided, since the lowest states are too close to rank with confidence. The values are for one of them. Spins are opposed in 2/3 of the V2–V2 pairs at 2.74 Å. DFT often gives a metal weak moments that the real one lacks, so this one's may not be real.", "No state is clearly lower than this one, of those found from 15 collinear starts. The list's distances and energies, per magnetic atom, are from rougher runs with fewer k-points, on the structure relaxed from parallel spins. With the full k-points, and relaxed only where that promised a gain, this state lies 1.8 meV per magnetic atom below the state without moments. Relaxing this order promised next to no gain, so its structure is the one to which the parallel start relaxed. The atoms that count as magnetic here are 3/4 of the V."]}}